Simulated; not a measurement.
{"formula": "Zr2Co2Ga", "space_group": "Immm", "property": "electric field gradients and quadrupole couplings", "method": {"name": "r²SCAN", "program": "dft", "known_error": "In our tests on 74 crystals, none a known magnet or with a U, 83 quadrupole couplings lay typically 10% from the measured ones, but small ones can be far off, and in four salts with nearly degenerate d orbitals Fe's Mössbauer splittings were mostly 1.6 to 3 times too large."}, "notes": ["The gradients are for atoms at rest. Vzz is the tensor's principal value of largest size. A coupling is the size of eQVzz/h, for the isotope's tabulated quadrupole moment Q (Stone, IAEA, INDC(NDS)-0833, 2021).", "The gradients are those of the magnetic state, whose order, uneven filling of the orbitals or slight distortion can give a site a gradient or an asymmetry that the structure's symmetry forbids. Where it makes a site's atoms differ, the largest is given. An NQR line leaves out the hyperfine field of that order, which would split it.", "The remaining notes are on the crystal's structure and ground state.", "r²SCAN puts the magnetic metals Cr, Fe and Co too low in energy beside many of their compounds, so one that has been made can seem unstable, most of all where that element is among its competing phases.", "r²SCAN can give a metal moments that are too large, or that the real one lacks, and can choose the wrong order."], "caution": "Some of these results are doubtful; see the notes after them.", "values": {"sites": {"Zr": {"Vzz_1e21_V_per_m2": 2.53, "asymmetry": 0.35, "isotope": "91Zr", "quadrupole_coupling_size_MHz": 10.8, "highest_NQR_line_MHz": 3.15}, "Co": {"Vzz_1e21_V_per_m2": 2.16, "asymmetry": 0.29, "isotope": "59Co", "quadrupole_coupling_size_MHz": 21.9, "highest_NQR_line_MHz": 4.65}, "Ga": {"Vzz_1e21_V_per_m2": 7.14, "asymmetry": 0.8, "Vzz_axis": "along c", "isotope": "69Ga", "quadrupole_coupling_size_MHz": 29.5, "highest_NQR_line_MHz": 16.2}}}, "structure": {"cell": {"a": 4.052, "b": 5.136, "c": 7.68}, "sites": [["Zr", "4i", 0, 0, 0.2919], ["Co", "4g", 0, 0.2823, 0], ["Ga", "2b", 0, 0.5, 0.5]], "relaxed_in": "r²SCAN", "starting_structure": "a calculated one from the Alexandria database"}, "ground_state": {"method": "r²SCAN", "program": "dft", "energy_above_hull_meV_per_atom": 52, "magnetic_order": "ferromagnetic"}, "notes_on_the_results": {"notes": ["By Löwdin's projections, Ga's p orbital along the axis of Vzz holds 0.90 electrons, and the two across it 0.96 each on average. These counts move charge from anions to cations, so they compare only between sites with like neighbours, and to about 0.03 electron. In our tests an imbalance of under 0.2 electron followed the gradient poorly.", "At Zr and Co, a coarser mesh of k-points may change the gradient by up to a quarter, or by 0.04 × 10²¹ V/m² where it is small.", "The remaining notes are on the crystal's structure and ground state.", "Learned potentials relaxed some other structures of this formula and put them higher, and DFT didn't calculate them, so one may still be lower."]}, "run_times": {"this_property": ["r²SCAN single point with electric field gradients, 2 runs (5 atoms, spin-polarised): 38 s (3,072 k-points) and 67 s (4,800 k-points) on 16 vCPUs (AMD EPYC).", "r²SCAN single point (5 atoms, 1,440 k-points, spin-polarised): 89 s on 4 vCPUs (AMD EPYC).", "Together these used 34 vCPU-minutes."]}}